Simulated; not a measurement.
{"formula": "HgCdTe2", "space_group": "R3m", "property": "refractive index and optical absorption", "method": {"name": "r²SCAN+rVV10 by independent particles, moved to HSE06's gap, without excitons, local fields, phonons or spin–orbit coupling", "program": "dft", "known_error": "In our test on PbTe, whose gap spin–orbit coupling nearly closes, this method falsely made it a solar cell of 28% efficiency."}, "notes": ["The remaining notes are on the crystal's structure and ground state.", "With spin–orbit coupling a gap in r²SCAN+rVV10 is usually too narrow, so it needn't be nearer the real one than the gap without."], "caution": "Some of these results are doubtful; see the notes after them.", "structure": {"cell": {"a": 4.615, "c": 22.559}, "sites": [["Hg", "3a", 0, 0, 0], ["Cd", "3a", 0, 0, 0.4996], ["Te", "3a", 0, 0, 0.1254], ["Te", "3a", 0, 0, 0.6249]], "relaxed_in": "r²SCAN+rVV10", "starting_structure": "a calculated one from the Materials Project"}, "values": {"refractive_index_at_long_wavelengths": 3.15, "electronic_permittivity": 9.95, "refractive_index_at_589_nm": 3.3, "refractive_index_at_589_nm_by_polarisation": {"across c": 3.27, "along c": 3.36}, "birefringence_at_long_wavelengths": 0.075, "birefringence_at_589_nm": 0.084, "abbe_number": null, "onset_of_direct_absorption_at_1_per_μm_eV": 0.63, "onset_above_band_gap_eV": 0.04, "onset_of_direct_absorption_at_10_per_μm_eV": 1.94, "direct_absorption_at_589_nm_per_μm": 13, "efficiency_of_an_ideal_solar_cell_0.5_μm_thick_by_direct_absorption_percent": 18.0}, "ground_state": {"method": "r²SCAN+rVV10", "program": "dft", "energy_above_hull_meV_per_atom": 4, "magnetic_order": "none"}, "notes_on_the_results": {"notes": ["Spin–orbit coupling takes much of HSE06's gap, so this spectrum, which lacks it, may be far from the real one.", "Every transition is moved up by 0.42 eV, which makes the least direct gap 0.59 eV, as in HSE06. That is also its band gap.", "The transition across r²SCAN+rVV10's least direct gap, at Γ, is allowed: its Kane energy 2|p|²/m is 11 eV, as a mean over polarisations (11 across c and 10 along c). That is summed over the 3 transitions within about 0.03 eV of the lowest.", "The polarisations' onsets lie close together: their spread, from where one reaches 1 per μm to where all do, is 0.04 eV.", "Up to 8 eV, the mean ε₂, smoothed, has peaks of 9.1 at 2.8 eV, 8.1 at 4.4 eV, 14 at 5.2 eV and 9.6 at 6.5 eV.", "Light of 589 nm lies above the direct gap, so the index there is the real part of a complex one, which we haven't tested and which can change fast with the wavelength. The mean index rises by 0.2458 from 656 to 486 nm, for an Abbe number of 9.3, which doesn't count, since the crystal absorbs at or near those wavelengths.", "Sunlight (AM1.5G) offers 62.7 mA/cm² above the band gap of 0.59 eV, of which a film 500 nm thick on a mirror, with no reflection at its front, absorbs 60.6. With only the radiative loss of a perfect absorber with that gap, a film's efficiency would be 18.0%. That is as uncertain as the absorption near the edge.", "The shift exceeds the gap that it corrects, so the strength of the absorption near the edge is uncertain.", "Spin–orbit coupling, which is left out, narrows the least direct gap by 0.30 eV, and may move the onsets by as much. A solar cell's efficiency could be far from this one.", "Spin–orbit coupling may invert these bands, which would make this spectrum's edge false.", "The onsets share the error of HSE06's gap. In our tests on 27 semiconductors to which it gave under 1 eV, HSE06 missed the measured gap by 0.2 eV on average.", "The remaining notes are on the crystal's structure and ground state.", "In r²SCAN+rVV10, a gap as narrow as this crystal's is often half the real one, or less."]}, "run_times": {"this_property": ["HSE06 single point (4 atoms, 108 k-points): 28 s on 16 vCPUs (AMD EPYC).", "HSE06 single point with band energies (4 atoms, 108 k-points, bands at 3 k-points): 53 s on 16 vCPUs (AMD EPYC).", "r²SCAN+rVV10 single point with independent-particle optics, 2 runs (4 atoms, 256 k-points): 19 s (1 k-point for the optics, 7 empty bands) and 7.1 min (25 empty bands) on 4 vCPUs.", "Together these used 51 vCPU-minutes."]}}